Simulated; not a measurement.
{"material": "amorphous In₇₅Si₂₅ oxide", "nominal_atomic_percent": {"In": 28.57, "O": 61.9, "Si": 9.52}, "how_its_cells_were_made": "The learned potential PET-MAD-S 1.6 cooled 6 melts of about 98 atoms (starting temperature 3500 to 4200 K) at 78 to 93 K/ps, with its pressure corrected to DFT's, to 45% of their starting temperature, and then to 300 K in a few ps. VASP, in r²SCAN+rVV10 without spin, then relaxed each glass's atoms and volume at 0 K. Springs kept the hot anions from pairing. So fast a quench leaves more disorder than a real glass has, and the composition may really crystallise or unmix.", "cell": "Number 1 of 6. One cell's values scatter about the glass's.", "atoms_in_the_cell": {"In": 28, "O": 60, "Si": 9}, "structure": {"method": "A learned potential's quench, last relaxed in r²SCAN+rVV10 by our DFT code.", "cubic_cell_side_angstrom": 10.808, "positions_angstrom": {"In": [[8.27, 2.59, 1.34], [1.87, 1.78, 0.53], [7.54, 4.62, 3.85], [4.62, 5.47, 0.14], [3.88, 7.01, 8.23], [0.01, 7.66, 2.81], [4.28, 9.73, 6.23], [3.65, 7.27, 3.34], [7.83, 0.9, 8.98], [9.35, 2.57, 6.24], [4.3, 4.3, 6.12], [7.85, 6.25, 0.61], [10.28, 0.33, 3.23], [5.28, 2.04, 0.98], [10.13, 7.14, 8.88], [7.57, 8.0, 3.67], [1.59, 2.11, 4.99], [3.13, 4.13, 3.1], [10.02, 9.88, 6.4], [1.87, 6.62, 5.82], [5.12, 9.82, 1.78], [2.25, 1.31, 7.9], [5.68, 2.02, 4.22], [1.29, 4.36, 8.33], [7.14, 8.0, 8.77], [9.24, 6.28, 6.11], [8.49, 10.03, 0.88], [2.5, 8.34, 10.73]], "O": [[0.27, 6.13, 7.13], [9.45, 7.28, 4.26], [0.48, 10.77, 8.0], [0.28, 5.52, 9.84], [3.04, 6.33, 9.95], [3.9, 10.78, 8.11], [0.67, 8.61, 9.52], [1.33, 7.09, 1.09], [8.78, 2.86, 8.3], [6.03, 3.87, 5.05], [6.44, 3.99, 8.29], [4.01, 2.93, 7.7], [7.29, 1.22, 0.16], [6.05, 8.43, 6.99], [9.1, 8.21, 7.36], [3.31, 9.34, 4.29], [10.17, 9.42, 2.03], [8.6, 7.9, 10.25], [2.46, 0.31, 5.91], [0.15, 2.05, 1.72], [1.5, 10.71, 10.53], [5.83, 1.46, 8.79], [1.05, 3.66, 3.71], [9.84, 6.26, 1.31], [9.35, 3.87, 2.59], [9.06, 4.36, 5.33], [8.19, 9.78, 4.86], [3.0, 8.15, 6.76], [0.95, 4.46, 1.32], [8.55, 0.78, 2.34], [5.81, 0.19, 5.6], [4.12, 5.6, 2.07], [7.2, 6.2, 2.56], [6.48, 9.92, 9.3], [4.5, 0.2, 0.03], [5.4, 7.83, 4.54], [6.52, 3.22, 2.35], [8.51, 5.64, 8.25], [6.99, 8.94, 1.84], [3.44, 5.55, 4.68], [7.73, 1.69, 5.0], [10.43, 1.08, 5.24], [0.64, 9.29, 5.0], [5.22, 6.09, 6.9], [3.58, 2.74, 4.68], [3.33, 2.66, 1.61], [2.77, 5.33, 7.31], [0.91, 2.83, 6.87], [1.59, 0.44, 3.47], [7.3, 6.52, 5.41], [1.6, 6.98, 3.82], [4.85, 3.47, 10.24], [8.29, 0.26, 7.05], [4.22, 8.77, 9.55], [6.19, 6.53, 10.09], [3.69, 8.45, 1.63], [5.24, 0.78, 2.67], [9.57, 10.63, 9.95], [8.08, 4.22, 10.5], [1.73, 2.62, 9.46]], "Si": [[7.97, 4.22, 8.85], [0.3, 10.21, 9.53], [1.97, 10.15, 4.63], [4.86, 10.33, 9.38], [0.1, 3.54, 2.4], [7.44, 0.21, 5.6], [5.26, 2.95, 8.73], [0.43, 5.84, 0.62], [5.94, 7.17, 5.94]]}}, "density": {"method": "The volume that VASP's r²SCAN+rVV10 gave after the learned potential's quench.", "known_error": "It was 4% from the measured density (root mean square) in 45 oxide glasses and dense films.", "g_per_cm3": 5.82}, "thermal_conductivity": {"method": "Calculated by the harmonic theory of Allen and Feldman, in r²SCAN+rVV10 without spin, by our plane-wave PAW DFT code. That relaxed the cell's atoms again at its volume, to 0.003 eV/Å, and found its force constants by perturbation theory, at 500 eV and Γ. They were interpolated to 4×4×4 wavevectors, with the long-ranged forces of the Born charges. A mode's diffusivity sums its couplings to the others by the heat flux, and we gave that sum's delta function a Gaussian's standard deviation of 1.1 meV, which is four spacings of the lower half of the modes. The modes have Bose–Einstein statistics, and the structure is frozen at every temperature. Anharmonicity, the long free paths of sound waves, any electrons' heat and a film's interfaces are left out.", "known_error": "It usually reads low, and it failed its check on films. For about 55 bulk oxide glasses at room temperature, it gave a median 0.8 of the measured value, and 0.65 to 1.1 for eight in ten. About a quarter of those were measured as diffusivities, which we multiplied by our own heat capacities. For 19 oxide and nitride films the median was 0.8 too, but that range was 0.5 to 1.6, and it predicted the changes between one laboratory's films no better than assuming none. In–Zn and In–Ga–Zn oxides read 0.45 to 0.75, and no oxide of Hf or Zr could be checked. Other temperatures are nearly unchecked, and the cold values can be much lower still, as Si₃N₄'s was at 100 K.", "cautions": ["Some of these results are doubtful; see the notes after them."], "at_300_k_w_per_m_k": 0.664, "along_x_y_and_z_at_300_k_w_per_m_k": [0.63, 0.695, 0.666], "by_temperature_w_per_m_k": {"100 K": 0.406, "150 K": 0.513, "200 K": 0.583, "250 K": 0.63, "300 K": 0.664, "400 K": 0.706, "500 K": 0.729, "600 K": 0.744}, "notes_on_the_results": {"cautions": ["In this cell, some interpolated modes away from Γ are imaginary, and are left out."]}}, "dielectric_response": {"method": "Perturbation theory in r²SCAN+rVV10 by our DFT code, on a shifted 2×2×2 mesh, with the ions' part from the harmonic modes at Γ. One soft mode can dominate that part in a cell.", "known_error": "These weren't themselves checked against measurements. In 356 oxide cells both constants were a median 2% above those of a method in VASP, whose static constant erred by about 25% against measured oxides. That one was 1.6 to 1.8 times too high for five of nine films with much La or Zr, and only 0.4 to 0.6 of the four highest measured constants, those of Nb₂O₅, SrTa₂O₆, LaLuO₃ and a bismuth borate.", "electronic_dielectric_constant": 3.82, "static_dielectric_constant": 16.7, "mean_born_charges_e": {"In": 3.25, "O": -2.0, "Si": 3.23}}, "run_times": ["r²SCAN+rVV10 relaxation, perturbation theory with a field and Allen–Feldman sums in our DFT code (97 atoms): 507 s on 16 vCPUs (AMD EPYC)."]}